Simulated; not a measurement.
{"material": "amorphous SiO₂/largely crystalline HfO₂ with an oxide layer of 50% Nd and 50% U, at 3.6×10¹⁴ cations/cm²", "family": "thinner and thicker dipole layers between amorphous silica and largely crystalline hafnia", "design": {"dopant": "U", "codopant": "Nd", "share": 50, "cations": 4}, "added_cations_1e14_per_cm2": {"Nd": 1.81, "U": 1.81}, "method": "Learned potentials made this structure. NEP89 quenched the two films, and PET-MAD relaxed them, and then, with every mass set to 25 u, melted the middle of the stack at 5000 K, held it at 3200 K for 4.5 ps, cooled it to 1400 K in 9 ps and then to 100 K, and relaxed it. r²SCAN in our DFT code at 500 eV (PAW, Γ point, dipole correction) then relaxed it for up to 12 steps, towards 0.12 eV/Å. Atoms tagged 0 stayed where the potentials put them, and those tagged 2 moved as one body. The undoped stacks' and crystalline oxides' values were calculated beforehand in our DFT code, with the same PAW files. A threshold shift is the vacuum step of a blank, which is the same stack with a layer of HfO₂, less this stack's. The learned potential is poor for open 4f shells, so it melted La in place of Nd, and only the DFT relaxation tells the two apart. There Nd is trivalent, with its 4f electrons held in the core, so their levels are left out of the gap. The blank's layer has as many cations as this one. What HSE06 adds to the blank is taken from a blank with eight. No cell was tested for whether bonds still join the silica to the hafnia.", "check_against_measurements": "At this dose the method failed its check. With La, Al and Y, mean shifts from the blank were 0.165 V off, where predicting no shift gives 0.166, though the three came out in the measured order. From the stack with no layer, which wasn't the check's zero, they were 0.05 V off. The measured values were interpolated or scaled from other doses, and the other elements and quantities are unchecked at this one. No measured shift was compared for Nd. No measured shift was compared for U.", "limits": "There is no silicon channel, gate metal or fixed charge, and the layer was put at the interface by hand. The potentials have no explicit long-range electrostatics. PET-MAD's energies favour large dipoles more than r²SCAN's do, so it probably exaggerates differences between layers. The slab's free faces can set its gap. The melt's height is fixed by an assumed volume for each oxide, which the added thickness mostly repeats.", "note": "This is one small glass. Its step scatters from glass to glass by 0.6 to 1.2 V, depending on the layer, so only the mean of many is a prediction. A state's shares are as our DFT code divides it among the atoms, and another division would give other shares.", "caution": "Some of these results are doubtful; see the notes after them.", "zero_of_the_shifts": "The blank only adds HfO₂ to HfO₂, which should shift nothing, yet its vacuum step lies 0.21 ± 0.05 V from that of the stack with no layer, for an unknown cause. So the zero of these shifts is unsure by about that much, and those from the blank were mostly more negative than the measured ones.", "threshold_shift_of_all_cells_V": {"mean": -0.228, "standard_error": 0.063, "cells": 125, "mean_from_the_stack_with_no_layer": -0.016}, "r2SCAN": {"vacuum_step_hafnia_less_silica_eV": -1.117, "slab_gap_eV": 2.037, "highest_filled_state_shares": {"O": 0.94, "Si": 0.03, "Hf": 0.0, "U": 0.02, "Nd": 0.01}, "lowest_empty_state_shares": {"O": 0.1, "Si": 0.0, "Hf": 0.0, "U": 0.9, "Nd": 0.0}, "threshold_shift_V": -0.305, "largest_force_left_eV_per_angstrom": 0.111, "dopants": {"Nd": {"effective_coordination_number": 5.05, "oxygen_bond_angstrom": 2.405, "share_of_its_oxygens_on_Si": 0.6, "share_of_its_oxygens_on_Hf": 0.4}, "U": {"effective_coordination_number": 4.41, "oxygen_bond_angstrom": 1.998, "share_of_its_oxygens_on_Si": 0.5, "share_of_its_oxygens_on_Hf": 0.3}}, "Si_O_Si_bridges": 40, "oxygens_on_one_Si": 16, "O_O_bonds": 0}, "HSE06_on_that_structure": {"vacuum_step_hafnia_less_silica_eV": -1.254, "slab_gap_eV": 3.53}, "structure_from_the_learned_potentials": {"cell_angstrom": [10.5, 10.5, 28.0], "elements": "O Si Si Si O O O Si O O O O O O O Si O O Si Si O O Si O O Si O O Si O Si O Si O Si O O O Si O O O O O Si Si O O O Si O O O O Si O O Si O O O O O Si O Si O Si Si Si O O O O Hf O O O Hf Hf O Hf O Hf Hf O O Hf O O O O Hf O O O O Hf Hf O O O Hf O O Hf O O O O Hf O Hf Hf O O Hf Hf Hf O O O O O O O O O Hf O O Hf Hf Hf Hf O O O O Hf O O O O O O U O O O U O Nd O O O Nd", "tags": "0001010110010101001110110111000101111000000100001001010101111010110001011212121111122222121211121222222211212221121212112122121111212212112221111111111111111", "positions_angstrom": [[7.743, 0.365, 5.463], [9.655, 6.299, 8.082], [7.18, 1.645, 6.338], [9.941, 8.21, 10.298], [1.966, 5.513, 5.665], [2.86, 3.988, 9.638], [10.245, 7.582, 7.296], [2.128, 8.974, 10.146], [1.711, 10.419, 10.828], [6.762, 8.245, 5.268], [7.498, 1.3, 7.916], [9.942, 9.78, 9.71], [8.402, 5.485, 7.431], [2.786, 5.329, 17.371], [0.429, 5.288, 8.003], [3.128, 9.008, 15.279], [3.124, 0.401, 6.689], [3.268, 7.054, 7.427], [2.156, 4.107, 18.246], [2.921, 4.378, 11.223], [8.248, 2.162, 12.813], [9.973, 4.476, 5.711], [4.395, 7.086, 10.914], [4.967, 0.143, 11.544], [5.882, 6.712, 7.256], [0.804, 4.692, 13.114], [9.446, 8.143, 11.814], [7.057, 9.878, 10.029], [1.796, 0.036, 7.559], [5.55, 1.588, 6.138], [4.544, 6.226, 8.014], [1.013, 7.828, 10.288], [3.195, 3.532, 8.106], [9.2, 7.004, 9.474], [9.833, 1.88, 12.637], [8.454, 2.364, 16.917], [10.184, 0.656, 13.656], [1.057, 1.199, 8.454], [6.973, 10.341, 8.465], [4.412, 6.795, 5.129], [4.245, 4.676, 7.631], [9.366, 8.758, 5.277], [4.045, 2.17, 8.214], [7.262, 4.159, 15.287], [7.913, 9.271, 5.857], [8.308, 4.665, 6.034], [7.144, 5.593, 5.23], [2.264, 9.379, 8.605], [0.084, 3.222, 13.154], [2.872, 6.86, 5.849], [5.365, 10.351, 8.107], [5.676, 7.937, 11.524], [7.734, 9.245, 7.506], [3.393, 8.335, 10.843], [6.051, 6.814, 5.644], [10.256, 1.609, 11.033], [7.751, 3.126, 6.008], [9.37, 7.254, 13.191], [7.83, 6.758, 13.269], [1.921, 4.753, 14.262], [3.435, 3.189, 12.168], [1.903, 3.441, 7.094], [5.09, 6.308, 14.042], [0.908, 4.65, 6.571], [1.42, 4.826, 11.611], [6.167, 9.631, 11.392], [0.64, 10.018, 6.588], [0.274, 8.526, 6.097], [4.538, 0.976, 7.256], [0.44, 0.594, 9.973], [1.712, 7.989, 5.459], [9.766, 8.258, 14.396], [1.894, 10.079, 14.905], [2.213, 5.85, 21.05], [10.086, 2.18, 18.43], [10.186, 2.354, 20.843], [6.095, 0.674, 19.24], [2.214, 9.35, 21.053], [4.876, 2.292, 18.812], [4.62, 5.809, 18.691], [3.557, 0.814, 18.506], [9.743, 5.896, 18.768], [7.001, 9.506, 12.805], [3.679, 9.349, 22.45], [6.344, 0.606, 21.348], [7.459, 2.357, 21.051], [4.931, 5.855, 20.866], [6.344, 7.604, 21.349], [0.269, 6.021, 17.129], [4.974, 0.603, 22.823], [7.352, 0.486, 15.298], [7.79, 4.106, 22.867], [10.129, 9.416, 18.676], [6.132, 4.071, 19.222], [3.546, 3.874, 19.08], [7.456, 9.355, 21.053], [8.061, 5.944, 17.5], [3.679, 2.348, 22.45], [8.936, 2.354, 22.431], [10.228, 7.604, 22.798], [7.788, 0.607, 22.866], [10.185, 5.853, 20.843], [3.678, 5.849, 22.448], [4.931, 9.354, 20.867], [0.867, 7.621, 19.206], [10.294, 9.945, 15.268], [2.531, 7.598, 22.866], [8.82, 0.658, 18.9], [2.531, 4.099, 22.866], [4.975, 7.6, 22.823], [1.1, 0.599, 21.331], [6.071, 9.475, 17.434], [7.393, 7.844, 17.58], [1.099, 4.099, 21.328], [0.742, 8.991, 16.995], [2.531, 0.598, 22.871], [7.29, 4.109, 17.472], [8.936, 5.853, 22.431], [1.769, 7.247, 17.306], [3.54, 7.588, 18.49], [10.23, 4.101, 22.799], [8.847, 7.8, 19.003], [10.227, 0.604, 22.799], [4.975, 4.102, 22.824], [6.0, 7.471, 19.1], [4.932, 2.356, 20.867], [5.985, 2.288, 17.122], [4.33, 9.232, 14.228], [2.233, 0.907, 16.784], [3.469, 9.631, 16.776], [2.214, 2.348, 21.052], [4.528, 9.396, 18.635], [1.099, 7.6, 21.328], [8.935, 9.353, 22.431], [7.375, 0.603, 17.494], [7.458, 5.854, 21.051], [8.965, 3.946, 18.756], [0.927, 4.41, 19.24], [7.789, 7.604, 22.865], [6.344, 4.105, 21.349], [10.184, 9.354, 20.843], [1.583, 2.776, 17.566], [0.854, 0.574, 19.176], [0.154, 0.989, 16.64], [4.899, 6.581, 9.501], [5.404, 2.468, 14.055], [6.165, 7.853, 13.833], [10.256, 5.919, 13.214], [2.65, 7.502, 15.494], [8.692, 9.472, 17.014], [7.282, 2.327, 14.726], [5.476, 5.242, 17.054], [3.615, 1.121, 13.103], [6.888, 7.725, 15.645], [3.16, 1.982, 15.497], [3.838, 5.741, 11.588], [3.928, 4.37, 14.99]]}, "structure_after_r2SCAN": {"cell_angstrom": [10.5, 10.5, 28.0], "elements": "O Si Si Si O O O Si O O O O O O O Si O O Si Si O O Si O O Si O O Si O Si O Si O Si O O O Si O O O O O Si Si O O O Si O O O O Si O O Si O O O O O Si O Si O Si Si Si O O O O Hf O O O Hf Hf O Hf O Hf Hf O O Hf O O O O Hf O O O O Hf Hf O O O Hf O O Hf O O O O Hf O Hf Hf O O Hf Hf Hf O O O O O O O O O Hf O O Hf Hf Hf Hf O O O O Hf O O O O O O U O O O U O Nd O O O Nd", "tags": "0001010110010101001110110111000101111000000100001001010101111010110001011212121111122222121211121222222211212221121212112122121111212212112221111111111111111", "positions_angstrom": [[7.743, 0.365, 5.463], [9.655, 6.299, 8.082], [7.18, 1.645, 6.338], [9.917, 8.24, 10.25], [1.966, 5.513, 5.665], [2.847, 3.985, 9.632], [10.245, 7.582, 7.296], [2.095, 8.993, 10.146], [1.656, 10.43, 10.824], [6.762, 8.245, 5.268], [7.498, 1.3, 7.916], [9.921, 9.807, 9.656], [8.402, 5.485, 7.431], [2.834, 5.509, 17.074], [0.429, 5.288, 8.003], [3.128, 9.195, 15.055], [3.124, 0.401, 6.689], [3.268, 7.054, 7.427], [2.218, 4.312, 17.986], [2.863, 4.422, 11.198], [8.153, 2.273, 12.536], [9.973, 4.476, 5.711], [4.355, 7.12, 10.9], [4.967, 0.229, 11.436], [5.882, 6.712, 7.256], [0.744, 4.766, 13.05], [9.42, 8.23, 11.761], [7.093, 9.892, 10.012], [1.796, 0.036, 7.559], [5.55, 1.588, 6.138], [4.544, 6.226, 8.014], [0.984, 7.842, 10.258], [3.195, 3.532, 8.106], [9.18, 7.013, 9.46], [9.757, 2.002, 12.455], [8.507, 2.563, 16.614], [10.046, 0.794, 13.501], [1.057, 1.199, 8.454], [6.973, 10.341, 8.465], [4.412, 6.795, 5.129], [4.245, 4.676, 7.631], [9.366, 8.758, 5.277], [4.045, 2.17, 8.214], [7.303, 4.358, 15.026], [7.913, 9.271, 5.857], [8.308, 4.665, 6.034], [7.144, 5.593, 5.23], [2.264, 9.379, 8.605], [-0.078, 3.343, 13.079], [2.872, 6.86, 5.849], [5.365, 10.351, 8.107], [5.651, 8.005, 11.459], [7.734, 9.245, 7.506], [3.352, 8.364, 10.868], [6.051, 6.814, 5.644], [10.257, 1.708, 10.905], [7.751, 3.126, 6.008], [9.363, 7.356, 13.137], [7.813, 6.876, 13.23], [1.86, 4.805, 14.184], [3.374, 3.279, 12.2], [1.903, 3.441, 7.094], [5.028, 6.432, 13.858], [0.908, 4.65, 6.571], [1.349, 4.851, 11.539], [6.146, 9.7, 11.323], [0.64, 10.018, 6.588], [0.274, 8.526, 6.097], [4.538, 0.976, 7.256], [0.42, 0.61, 9.926], [1.712, 7.989, 5.459], [9.786, 8.373, 14.316], [1.946, 10.305, 14.651], [2.292, 6.08, 20.788], [10.149, 2.385, 18.155], [10.265, 2.584, 20.582], [6.194, 0.931, 18.984], [2.293, 9.58, 20.791], [4.938, 2.497, 18.561], [4.688, 5.992, 18.428], [3.649, 0.991, 18.281], [9.805, 6.105, 18.522], [6.999, 9.58, 12.719], [3.759, 9.579, 22.189], [6.423, 0.836, 21.087], [7.538, 2.587, 20.79], [5.01, 6.085, 20.605], [6.423, 7.834, 21.087], [0.294, 6.261, 16.872], [5.054, 0.833, 22.562], [7.312, 0.693, 15.074], [7.869, 4.336, 22.606], [10.211, 9.634, 18.441], [6.203, 4.289, 18.958], [3.607, 4.083, 18.822], [7.536, 9.585, 20.792], [8.089, 6.161, 17.314], [3.758, 2.578, 22.189], [9.015, 2.584, 22.17], [10.308, 7.834, 22.536], [7.867, 0.837, 22.604], [10.264, 6.083, 20.582], [3.758, 6.079, 22.187], [5.01, 9.584, 20.606], [0.944, 7.843, 18.946], [10.299, 10.106, 15.098], [2.61, 7.828, 22.605], [8.896, 0.875, 18.638], [2.611, 4.329, 22.605], [5.054, 7.83, 22.562], [1.179, 0.829, 21.07], [6.136, 9.695, 17.216], [7.468, 8.072, 17.401], [1.179, 4.329, 21.067], [0.846, 9.233, 16.77], [2.61, 0.829, 22.61], [7.345, 4.326, 17.218], [9.015, 6.083, 22.169], [1.828, 7.436, 17.059], [3.605, 7.757, 18.235], [10.309, 4.331, 22.538], [8.927, 8.029, 18.782], [10.306, 0.834, 22.537], [5.054, 4.333, 22.563], [6.051, 7.689, 18.854], [5.011, 2.586, 20.606], [6.06, 2.506, 16.862], [4.368, 9.408, 14.047], [2.269, 1.067, 16.611], [3.501, 9.782, 16.553], [2.293, 2.578, 20.791], [4.584, 9.566, 18.397], [1.178, 7.83, 21.067], [9.014, 9.583, 22.17], [7.424, 0.815, 17.263], [7.538, 6.084, 20.79], [9.041, 4.141, 18.465], [1.008, 4.673, 18.974], [7.869, 7.834, 22.604], [6.423, 4.335, 21.088], [10.264, 9.584, 20.582], [1.646, 2.961, 17.354], [0.948, 0.784, 18.898], [0.198, 1.197, 16.401], [4.875, 6.602, 9.5], [5.476, 2.634, 13.893], [6.141, 7.96, 13.732], [10.228, 6.015, 13.15], [2.62, 7.699, 15.212], [8.763, 9.691, 16.751], [7.38, 2.525, 14.509], [5.492, 5.38, 16.78], [3.745, 1.233, 13.066], [6.852, 7.809, 15.532], [3.267, 2.145, 15.362], [3.772, 5.78, 11.56], [3.944, 4.46, 14.752]]}, "notes_on_the_results": {"known_limit": "Where our DFT code holds a lanthanide's 4f shell in the core, it uses pslibrary's PAW files with an added f projector. That projector was set by agreement with VASP, so a repeat in VASP isn't wholly independent. "}, "run_times": ["melt and quench of 2 cells with the learned potential PET-MAD, 64 runs (157 atoms): 1,991 to 5,179 s each on 4 vCPUs (AMD EPYC, Intel Xeon).", "r²SCAN relaxation in our DFT code, 126 runs (157 atoms): 367 to 2,082 s each on 16 vCPUs (AMD EPYC, Intel Xeon).", "HSE06 single point in our DFT code, 4 runs (157 atoms): 545 to 947 s each on 16 vCPUs (AMD EPYC)."]}